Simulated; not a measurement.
{"subject": "A step of wet etching: the Si–O bond of Si(OH)F₂–OSiH₃, attacked in water by H₃O⁺ (hydrolysis), with 4 further water molecules", "context": "The cluster is a free molecule that stands for one site of SiO₂, with no lattice to hold it. The etchant is met in acid baths. Clusters and etchants are crossed systematically, so this needn't be a workable etch, and one step's rate isn't a film's etch rate.", "cluster_smiles": "O[Si:1](F)(F)[O:2][SiH3]", "etchant_smiles": "[OH3+:3]", "numbered_atoms": "1 is the centre, 2 leaves it, and 3 or an atom like it attacks. Protons on N, O, S and halogens are free to move, so the names are of the starting forms.", "total_charge": 1, "method": {"search": "A learned potential (OrbMol-v2), with a correction for the solvent that we fitted to DFT, searched at random for the complexes, intermediates and saddles, with protons passing directly or by way of the other molecules. It kept only paths on which the named etchant breaks the named bond, though a water may bind the centre too, and which leave the cluster's other bonds whole. So an attack by another of the molecules, on another bond or on a capping group may be faster. Most of that search ran on a quicker network that we taught to copy the potential, which then refined the lowest. All structures are closed shells, so no path by way of radicals, or of the solid's own electrons and holes, was searched.", "structures_and_vibrations": "B3LYP-D4 in PySCF, in a C-PCM continuum of water with SMD's radii (but at least 2 Å for metals), then converged the lowest candidates, followed each saddle downhill to both its ends by relaxations in short steps, and gave the vibrations, by differences of its forces. Its basis is def2-SVP on H to F, and def2-TZVP on heavier atoms without the main groups' f functions, with diffuse functions on N, chalcogens and halogens. Every structure, vibration and energy here is from DFT or beyond. ", "energies": "Final energies are single points by PySCF, in the def2-TZVPD basis with density fitting, in SMD's continuum of water at 25 °C, with SMD18's radii for Br and I and at least 2 Å for each metal. Elements past Kr have def2's scalar-relativistic core potentials, and there is no other relativity, no spin–orbit coupling and no counterpoise correction. The second continuum is C-PCM, with 1.2 times the van der Waals radii (1.32 Å for H, and at least 2.4 Å for metals) and no surface tensions. The values in a vacuum are on the same structures. There most ions with two or more negative charges don't bind their last electrons, which only the basis holds in. CCSD(T) is a composite estimate of its basis limit in a vacuum, with ωB97M-V's solvation energy added: Hartree–Fock in quadruple zeta, MP2's correlation extrapolated from triple and quadruple zeta (both by PySCF), and Psi4's DLPNO-CCSD(T) less its local MP2 in triple zeta, with its normal cut-offs, but for a tight one on pairs and looser ones on triples. The bases are jun-cc-pV(n+d)Z for H, B to F and Al to Cl, cc-pwCVnZ for the d block, and aug-cc-pwCVnZ less its highest diffuse shell for the heavier p block, with core potentials from Cu on. The d block's outer cores and the heavier p block's d shells are correlated, and other cores are frozen. On 14 small reactions of ours, the local approximation was 0.014 eV (0.6% of their mean size) from canonical CCSD(T) on average, and at most 0.04 eV (3%), and bound every complex a little too weakly.", "charges_and_bond_orders": "Charges, Wiberg's bond orders (both in intrinsic atomic orbitals) and frontier levels are ωB97M-V's in SMD. Atoms are numbered by their lines in that point's own structure, and angles are in degrees.", "free_energies": "A free energy adds to each method's energy the zero-point and thermal terms of a rigid rotor and harmonic oscillator, with Grimme's free-rotor entropy for soft modes, at 1 mol/L. Each state is the lowest arrangement that was found for it, with no symmetry number or entropy of conformers, so values are for one bond. Changes of conformer and of hydrogen bonds, the moves of protons away from an intermediate's centre or within the reactants' and products' complexes, and a metal's uptake of water are all taken to be fast.", "barriers_and_rates": "The barrier is the largest rise in free energy along the path, from the separate reactants, their complex, or any intermediate that is reached before that rise's top. B3LYP-D4, with estimated thermal terms, judges which minima off the path are so reached. But where such a minimum seemed deep enough to raise the barrier, and its way in lay within about 30 kJ/mol of that top, ωB97M-V at 25 °C settles it for all methods. Every method's barrier is along the path that is lowest by ωB97M-V, which needn't be its own lowest. Rates are Eyring's, with no tunnelling or recrossing. The continuum is that of pure water at 25 °C at every temperature, which is a rough stand-in for a hot or concentrated bath, and its own entropy is counted in the energy. Bringing molecules together costs a gas's entropy here, so a barrier from the separate reactants probably grows too fast with temperature, by roughly 15 kJ/mol in 100 K, and these rates give no reliable activation energy."}, "known_errors": "These calculations missed their check against measurements, in every method. On 31 measured rates of molecules in water, ωB97M-V's barriers are 13 kJ/mol (17%) off on average, which is over a hundredfold in rate. It orders 49 of 53 clearly different pairs of molecules' rates rightly, but its differences are about as far off as the measured ones are large. Against 19 etch rates of Si, Ge and their compounds, each taken as one site's barrier, it's 27 kJ/mol (30%) off, and orders only 16 of 21 clear pairs rightly, so it doesn't predict selectivities. Its 22 activation energies are 30 kJ/mol (51%) too low on average. No molecule tested an oxidation, fluoride's attack on Si, or any bond of Si or Ge but Si–O, and nothing tested HfO₂, ZrO₂, a low-k film or any III–V compound but AlN. For Si–O bonds, ωB97M-V's barriers are 13 kJ/mol (19%) too high on average for four methylsiloxanes with H₃O⁺ and OH⁻, but 30 (30%) too low against six etch rates of silica. H₃O⁺ has to stay beside the bond, and one of its own few waters attacks, so its barrier is probably higher than in a bath. Water's own path also runs in such a bath, so a barrier above water's doesn't mean that this etchant slows the step. In our own tests, three new searches in place of the one, with an earlier and less thorough way of following them up, moved 102 barriers by 4 kJ/mol (6%) on average, 13 of them by over 10, and by at most 26. Converging and vibrating the structures again in a triple-zeta basis on every atom moved 21 smaller cases' barriers by 1.2 kJ/mol (1.4%) on average, and by at most 4. The forces leave out the grid's response. Adding it, on a finer grid, moved 34 structures' free energies by 0.3 kJ/mol on average (0.4% of a typical barrier), and by at most 3.", "separate_reactants": {"about": "The zero of every level is the cluster alone at 1 mol/L, and the etchant together with its waters at 1 mol/L, each in the continuum.", "cluster": {"centre": "Si2", "centre's_charge": 2.09, "centre's_neighbours": [{"atoms": "Si2–O5", "group": "O(Si), which leaves", "length_ang": 1.585, "bond_order": 0.78, "charge": -1.02, "hydrogen_bonds_accepted": 0}, {"atoms": "Si2–O1", "group": "OH", "length_ang": 1.609, "bond_order": 0.79, "charge": -0.91, "hydrogen_bonds_accepted": 0, "angle_from_the_leaving_atom": 111}, {"atoms": "Si2–F3", "group": "F", "length_ang": 1.598, "bond_order": 0.64, "charge": -0.58, "hydrogen_bonds_accepted": 0, "angle_from_the_leaving_atom": 110}, {"atoms": "Si2–F4", "group": "F", "length_ang": 1.598, "bond_order": 0.64, "charge": -0.58, "hydrogen_bonds_accepted": 0, "angle_from_the_leaving_atom": 110}], "highest_filled_eV": -11.554, "lowest_empty_eV": 0.622, "imaginary_modes_counted_as_real_per_cm": ["61i"]}, "etchant_with_its_waters": {"molecules": "H₃O⁺ + 4 H₂O", "highest_filled_eV": -11.973}}, "mechanism": "associative: the centre takes a new group, and the bond breaks afterwards", "lowest_path_found": [{"point": "the reactants' complex", "molecules": "Si₂H₄O₂F₂ + H₃O⁺ + 4 H₂O", "free_energy_at_25_C_kJ_per_mol": {"ωB97M-V": 22.4, "PBE0-D3(BJ)": 18.4, "r²SCAN-D4": 18.0, "LC-ωPBE-D3(BJ)": 21.5, "ωB97M-V in C-PCM": 26.7}, "energy_without_thermal_terms_by_ωB97M-V_kJ_per_mol": -33.8, "centre": "Si2", "centre's_charge": 2.07, "centre's_neighbours": [{"atoms": "Si2–O5", "group": "O(Si), which leaves", "length_ang": 1.583, "bond_order": 0.78, "charge": -1.02, "hydrogen_bonds_accepted": 0}, {"atoms": "Si2–O1", "group": "OH", "length_ang": 1.606, "bond_order": 0.8, "charge": -0.91, "hydrogen_bonds_accepted": 1, "angle_from_the_leaving_atom": 115}, {"atoms": "Si2–F3", "group": "F", "length_ang": 1.598, "bond_order": 0.64, "charge": -0.57, "hydrogen_bonds_accepted": 0, "angle_from_the_leaving_atom": 110}, {"atoms": "Si2–F4", "group": "F", "length_ang": 1.601, "bond_order": 0.63, "charge": -0.57, "hydrogen_bonds_accepted": 0, "angle_from_the_leaving_atom": 110}], "imaginary_modes_counted_as_real_per_cm": ["14i"]}, {"point": "saddle 1", "what": "Between the two ends of its descents, Si2–O10 forms.", "unstable_mode_per_cm": "162i", "that_mode_mostly_changes": ["Si2–O10"], "free_energy_at_25_C_kJ_per_mol": {"ωB97M-V": 50.7, "PBE0-D3(BJ)": 51.4, "r²SCAN-D4": 47.6, "LC-ωPBE-D3(BJ)": 53.4, "ωB97M-V in C-PCM": 58.6}, "energy_without_thermal_terms_by_ωB97M-V_kJ_per_mol": -15.7, "centre": "Si2", "centre's_charge": 2.02, "centre's_neighbours": [{"atoms": "Si2–O5", "group": "O(Si), which leaves", "length_ang": 1.603, "bond_order": 0.75, "charge": -1.02, "hydrogen_bonds_accepted": 0}, {"atoms": "Si2–O1", "group": "OH", "length_ang": 1.648, "bond_order": 0.71, "charge": -0.86, "hydrogen_bonds_accepted": 1, "angle_from_the_leaving_atom": 121}, {"atoms": "Si2–F3", "group": "F", "length_ang": 1.639, "bond_order": 0.58, "charge": -0.61, "hydrogen_bonds_accepted": 0, "angle_from_the_leaving_atom": 100}, {"atoms": "Si2–F4", "group": "F", "length_ang": 1.609, "bond_order": 0.63, "charge": -0.58, "hydrogen_bonds_accepted": 0, "angle_from_the_leaving_atom": 116}, {"atoms": "Si2–O10", "group": "OH₂", "length_ang": 2.227, "bond_order": 0.23, "charge": -0.7, "hydrogen_bonds_accepted": 1, "angle_from_the_leaving_atom": 85}], "other_imaginary_modes_counted_as_real_per_cm": ["10i"]}, {"point": "intermediate 1", "what": "an adduct", "molecules": "Si₂H₆O₃F₂ + H₃O⁺ + 3 H₂O", "free_energy_at_25_C_kJ_per_mol": {"ωB97M-V": 37.5, "PBE0-D3(BJ)": 37.9, "r²SCAN-D4": 34.1, "LC-ωPBE-D3(BJ)": 37.7, "ωB97M-V in C-PCM": 47.2}, "energy_without_thermal_terms_by_ωB97M-V_kJ_per_mol": -34.0, "centre": "Si2", "centre's_charge": 1.99, "centre's_neighbours": [{"atoms": "Si2–O5", "group": "O(Si), which leaves", "length_ang": 1.638, "bond_order": 0.7, "charge": -1.03, "hydrogen_bonds_accepted": 0}, {"atoms": "Si2–O1", "group": "OH₂", "length_ang": 1.864, "bond_order": 0.42, "charge": -0.7, "hydrogen_bonds_accepted": 0, "angle_from_the_leaving_atom": 87}, {"atoms": "Si2–F3", "group": "F", "length_ang": 1.627, "bond_order": 0.6, "charge": -0.59, "hydrogen_bonds_accepted": 0, "angle_from_the_leaving_atom": 121}, {"atoms": "Si2–F4", "group": "F", "length_ang": 1.685, "bond_order": 0.53, "charge": -0.62, "hydrogen_bonds_accepted": 0, "angle_from_the_leaving_atom": 95}, {"atoms": "Si2–O7", "group": "OH", "length_ang": 1.672, "bond_order": 0.68, "charge": -0.86, "hydrogen_bonds_accepted": 1, "angle_from_the_leaving_atom": 121}]}, {"point": "saddle 2", "what": "Between the two ends of its descents, H26 moves from O11 to O10.", "unstable_mode_per_cm": "296i", "that_mode_mostly_changes": ["O10–H26", "O11–H26"], "free_energy_at_25_C_kJ_per_mol": {"ωB97M-V": 50.8, "PBE0-D3(BJ)": 48.1, "r²SCAN-D4": 39.1, "LC-ωPBE-D3(BJ)": 48.0, "ωB97M-V in C-PCM": 63.8}, "energy_without_thermal_terms_by_ωB97M-V_kJ_per_mol": -9.7, "note": "By ωB97M-V, with the thermal terms, it lies under a neighbouring minimum, and so is no barrier from that side.", "centre": "Si2", "centre's_charge": 1.98, "centre's_neighbours": [{"atoms": "Si2–O5", "group": "O(Si), which leaves", "length_ang": 1.645, "bond_order": 0.71, "charge": -1.02, "hydrogen_bonds_accepted": 0}, {"atoms": "Si2–O1", "group": "OH", "length_ang": 1.681, "bond_order": 0.67, "charge": -0.84, "hydrogen_bonds_accepted": 1, "angle_from_the_leaving_atom": 121}, {"atoms": "Si2–F3", "group": "F", "length_ang": 1.685, "bond_order": 0.52, "charge": -0.64, "hydrogen_bonds_accepted": 0, "angle_from_the_leaving_atom": 93}, {"atoms": "Si2–F4", "group": "F", "length_ang": 1.705, "bond_order": 0.48, "charge": -0.62, "hydrogen_bonds_accepted": 1, "angle_from_the_leaving_atom": 93}, {"atoms": "Si2–O11", "group": "OH₂", "length_ang": 1.732, "bond_order": 0.56, "charge": -0.74, "hydrogen_bonds_accepted": 0, "angle_from_the_leaving_atom": 119}], "other_changing_bonds": [{"atoms": "O10–H26", "length_ang": 1.263, "bond_order": 0.36}, {"atoms": "O11–H26", "length_ang": 1.155, "bond_order": 0.46}]}, {"point": "intermediate 2", "what": "an adduct", "molecules": "Si₂H₅O₃F₂⁻ + 2 H₃O⁺ + 2 H₂O", "free_energy_at_25_C_kJ_per_mol": {"PBE0-D3(BJ)": 49.1, "r²SCAN-D4": 40.8, "LC-ωPBE-D3(BJ)": 50.1, "ωB97M-V in C-PCM": 67.7}, "energy_without_thermal_terms_by_ωB97M-V_kJ_per_mol": -18.3, "centre": "Si2", "centre's_charge": 1.97, "centre's_neighbours": [{"atoms": "Si2–O5", "group": "O(Si), which leaves", "length_ang": 1.652, "bond_order": 0.69, "charge": -1.02, "hydrogen_bonds_accepted": 0}, {"atoms": "Si2–O1", "group": "OH", "length_ang": 1.694, "bond_order": 0.64, "charge": -0.83, "hydrogen_bonds_accepted": 1, "angle_from_the_leaving_atom": 119}, {"atoms": "Si2–F3", "group": "F", "length_ang": 1.723, "bond_order": 0.46, "charge": -0.61, "hydrogen_bonds_accepted": 1, "angle_from_the_leaving_atom": 92}, {"atoms": "Si2–F4", "group": "F", "length_ang": 1.699, "bond_order": 0.51, "charge": -0.65, "hydrogen_bonds_accepted": 0, "angle_from_the_leaving_atom": 92}, {"atoms": "Si2–O10", "group": "OH", "length_ang": 1.688, "bond_order": 0.65, "charge": -0.84, "hydrogen_bonds_accepted": 1, "angle_from_the_leaving_atom": 120}]}, {"point": "saddle 3", "what": "Between the two ends of its descents, H18 moves from O8 to O5.", "unstable_mode_per_cm": "347i", "that_mode_mostly_changes": ["O5–H18", "O8–H18"], "free_energy_at_25_C_kJ_per_mol": {"ωB97M-V": 53.5, "PBE0-D3(BJ)": 50.5, "r²SCAN-D4": 46.3, "LC-ωPBE-D3(BJ)": 48.9, "ωB97M-V in C-PCM": 67.3}, "energy_without_thermal_terms_by_ωB97M-V_kJ_per_mol": -8.0, "note": "By ωB97M-V, with the thermal terms, it lies under a neighbouring minimum, and so is no barrier from that side.", "centre": "Si2", "centre's_charge": 1.98, "centre's_neighbours": [{"atoms": "Si2–O5", "group": "O(Si), which leaves", "length_ang": 1.801, "bond_order": 0.47, "charge": -0.93, "hydrogen_bonds_accepted": 1}, {"atoms": "Si2–O1", "group": "OH", "length_ang": 1.658, "bond_order": 0.72, "charge": -0.9, "hydrogen_bonds_accepted": 0, "angle_from_the_leaving_atom": 88}, {"atoms": "Si2–F3", "group": "F", "length_ang": 1.636, "bond_order": 0.59, "charge": -0.6, "hydrogen_bonds_accepted": 0, "angle_from_the_leaving_atom": 89}, {"atoms": "Si2–F4", "group": "F", "length_ang": 1.697, "bond_order": 0.53, "charge": -0.64, "hydrogen_bonds_accepted": 0, "angle_from_the_leaving_atom": 179}, {"atoms": "Si2–O9", "group": "OH", "length_ang": 1.682, "bond_order": 0.66, "charge": -0.85, "hydrogen_bonds_accepted": 1, "angle_from_the_leaving_atom": 88}], "other_changing_bonds": [{"atoms": "O5–H18", "length_ang": 1.256, "bond_order": 0.36}, {"atoms": "O8–H18", "length_ang": 1.162, "bond_order": 0.46}]}, {"point": "intermediate 3", "what": "an adduct", "molecules": "Si₂H₆O₃F₂ + H₃O⁺ + 3 H₂O", "free_energy_at_25_C_kJ_per_mol": {"ωB97M-V": 54.1, "PBE0-D3(BJ)": 53.7, "r²SCAN-D4": 49.6, "LC-ωPBE-D3(BJ)": 52.4, "ωB97M-V in C-PCM": 62.5}, "energy_without_thermal_terms_by_ωB97M-V_kJ_per_mol": -16.2, "centre": "Si2", "centre's_charge": 1.99, "centre's_neighbours": [{"atoms": "Si2–O5", "group": "OH(Si), which leaves", "length_ang": 1.87, "bond_order": 0.41, "charge": -0.85, "hydrogen_bonds_accepted": 0}, {"atoms": "Si2–O1", "group": "OH", "length_ang": 1.662, "bond_order": 0.7, "charge": -0.88, "hydrogen_bonds_accepted": 1, "angle_from_the_leaving_atom": 85}, {"atoms": "Si2–F3", "group": "F", "length_ang": 1.626, "bond_order": 0.61, "charge": -0.59, "hydrogen_bonds_accepted": 0, "angle_from_the_leaving_atom": 88}, {"atoms": "Si2–F4", "group": "F", "length_ang": 1.675, "bond_order": 0.55, "charge": -0.63, "hydrogen_bonds_accepted": 0, "angle_from_the_leaving_atom": 179}, {"atoms": "Si2–O9", "group": "OH", "length_ang": 1.668, "bond_order": 0.68, "charge": -0.86, "hydrogen_bonds_accepted": 1, "angle_from_the_leaving_atom": 86}]}, {"point": "saddle 4", "what": "Between the two ends of its descents, Si2–O5 breaks.", "unstable_mode_per_cm": "144i", "that_mode_mostly_changes": ["Si2–O5"], "free_energy_at_25_C_kJ_per_mol": {"ωB97M-V": 61.5, "PBE0-D3(BJ)": 61.7, "r²SCAN-D4": 57.8, "LC-ωPBE-D3(BJ)": 63.9, "ωB97M-V in C-PCM": 69.1}, "energy_without_thermal_terms_by_ωB97M-V_kJ_per_mol": -5.7, "centre": "Si2", "centre's_charge": 2.01, "centre's_neighbours": [{"atoms": "Si2–O5", "group": "OH(Si), which leaves", "length_ang": 2.215, "bond_order": 0.23, "charge": -0.87, "hydrogen_bonds_accepted": 0}, {"atoms": "Si2–O1", "group": "OH", "length_ang": 1.643, "bond_order": 0.73, "charge": -0.87, "hydrogen_bonds_accepted": 1, "angle_from_the_leaving_atom": 84}, {"atoms": "Si2–F3", "group": "F", "length_ang": 1.608, "bond_order": 0.62, "charge": -0.57, "hydrogen_bonds_accepted": 0, "angle_from_the_leaving_atom": 80}, {"atoms": "Si2–F4", "group": "F", "length_ang": 1.627, "bond_order": 0.59, "charge": -0.61, "hydrogen_bonds_accepted": 0, "angle_from_the_leaving_atom": 178}, {"atoms": "Si2–O8", "group": "OH", "length_ang": 1.636, "bond_order": 0.75, "charge": -0.88, "hydrogen_bonds_accepted": 1, "angle_from_the_leaving_atom": 85}]}, {"point": "the products' complex", "molecules": "SiH₂O₂F₂ + SiH₄O + H₃O⁺ + 3 H₂O", "energy_without_thermal_terms_by_ωB97M-V_kJ_per_mol": -23.2, "centre": "Si2", "centre's_charge": 2.07, "centre's_neighbours": [{"atoms": "Si2–O5", "group": "OH(Si), which leaves", "length_ang": 3.739, "bond_order": 0, "charge": -0.85, "hydrogen_bonds_accepted": 2}, {"atoms": "Si2–O1", "group": "OH", "length_ang": 1.614, "bond_order": 0.78, "charge": -0.9, "hydrogen_bonds_accepted": 1}, {"atoms": "Si2–F3", "group": "F", "length_ang": 1.6, "bond_order": 0.64, "charge": -0.58, "hydrogen_bonds_accepted": 0}, {"atoms": "Si2–F4", "group": "F", "length_ang": 1.6, "bond_order": 0.64, "charge": -0.58, "hydrogen_bonds_accepted": 0}, {"atoms": "Si2–O8", "group": "OH", "length_ang": 1.6, "bond_order": 0.83, "charge": -0.93, "hydrogen_bonds_accepted": 0}]}], "barrier": {"range_over_the_methods_kJ_per_mol": 11.3, "that_range_as_percent_of_ωB97M-V's_barrier": 18, "by_ωB97M-V_it_runs": "from the separate reactants to saddle 4", "its_parts_by_ωB97M-V_kJ_per_mol": {"energy_in_a_vacuum": 32.1, "the_continuum": -37.8, "zero_point_energy": 11.0, "thermal_enthalpy": -3.7, "minus_T_times_entropy": 59.9}, "the_same_rise_by_the_structures'_B3LYP-D4_kJ_per_mol": 65.1}, "rates": [{"celsius": 25, "barrier_by_ωB97M-V_kJ_per_mol": 61.5, "log10_of_the_rate_per_second_with_1_mol_per_L_of_etchant": {"ωB97M-V": 2.0, "PBE0-D3(BJ)": 2.0, "r²SCAN-D4": 2.7, "LC-ωPBE-D3(BJ)": 1.6, "ωB97M-V in C-PCM": 0.7}, "log10_of_the_dilute_rate_constant_from_the_separate_reactants_by_ωB97M-V_L_per_mol_s": 2.0}, {"celsius": 80, "barrier_by_ωB97M-V_kJ_per_mol": 72.6, "log10_of_the_rate_per_second_with_1_mol_per_L_of_etchant": {"ωB97M-V": 2.1, "PBE0-D3(BJ)": 2.1, "r²SCAN-D4": 2.7, "LC-ωPBE-D3(BJ)": 1.8, "ωB97M-V in C-PCM": 1.0}}, {"celsius": 160, "barrier_by_ωB97M-V_kJ_per_mol": 88.6, "log10_of_the_rate_per_second_with_1_mol_per_L_of_etchant": {"ωB97M-V": 2.3, "PBE0-D3(BJ)": 2.2, "r²SCAN-D4": 2.7, "LC-ωPBE-D3(BJ)": 2.0, "ωB97M-V in C-PCM": 1.3}}], "net_reaction": {"about": "That bond's reaction with the neutral reagent, between separate molecules in the continuum with no explicit water, each at 1 mol/L but for water, which is pure. Against eight measured equilibria, ωB97M-V's net reactions are 28 kJ/mol (109%) too favourable for the four in which HF replaces a borate's OH, and 6 (47%) off on average for the rest.", "smiles": "O + O[Si](F)(F)O[SiH3] >> O[SiH3] + O[Si](O)(F)F", "free_energy_at_25_C_kJ_per_mol": {"ωB97M-V": 1.2, "PBE0-D3(BJ)": 1.5, "r²SCAN-D4": 0.1, "LC-ωPBE-D3(BJ)": 3.1, "CCSD(T)": 3.9, "ωB97M-V in C-PCM": 1.9}, "energy_without_thermal_terms_by_ωB97M-V_kJ_per_mol": 16.8}, "starts_in_the_search": 9810, "series": ["Si–OSiH₃, with OH or F on the centre, in which what changes is the number of F groups on the centre", "Si(OH)F₂–OSiH₃ with each etchant"], "structures_ang": {"the separate cluster": ["O -1.799 0.250 1.042", "Si -0.204 0.268 1.256", "F 0.288 1.692 1.790", "F 0.234 -0.749 2.408", "O 0.548 -0.094 -0.092", "Si 0.784 -0.392 -1.704", "H -2.414 0.453 1.764", "H -0.520 -0.711 -2.328", "H 1.712 -1.537 -1.819", "H 1.371 0.819 -2.318"], "the reactants' complex": ["O 0.983 1.274 -1.338", "Si 1.728 1.041 0.065", "F 2.788 2.207 0.335", "F 2.634 -0.269 -0.091", "O 0.764 0.888 1.312", "Si -0.084 0.957 2.727", "O 0.374 -1.087 -2.735", "O -0.693 -2.021 -0.589", "O -2.182 -0.134 0.252", "O -1.511 2.111 -1.229", "O 1.146 -2.529 1.162", "H 0.712 -0.222 -2.416", "H 0.831 1.430 3.792", "H -0.580 -0.397 3.047", "H -1.205 1.906 2.565", "H 0.050 1.645 -1.343", "H 1.155 -1.576 -3.039", "H 0.033 -2.218 0.098", "H -0.245 -1.694 -1.452", "H -1.296 -1.257 -0.238", "H -3.121 -0.342 0.133", "H -2.021 0.685 -0.273", "H -1.960 2.209 -2.085", "H -1.633 2.960 -0.774", "H 1.360 -3.474 1.213", "H 1.975 -2.093 0.901"], "saddle 1": ["O -0.869 1.467 -0.361", "Si -1.964 0.674 0.581", "F -3.229 1.695 0.374", "F -1.841 0.875 2.172", "O -2.636 -0.698 0.095", "Si -2.700 -2.240 -0.483", "O 3.138 1.625 -0.505", "O 1.247 -1.744 -1.193", "O 1.868 0.968 1.844", "O -0.161 -0.579 0.951", "O 1.190 0.721 -1.849", "H 1.246 -0.298 -1.705", "H -2.093 -3.161 0.505", "H -4.124 -2.582 -0.691", "H -1.961 -2.316 -1.764", "H 2.012 1.129 -1.358", "H 2.433 0.514 2.491", "H 3.276 2.582 -0.588", "H 0.710 -1.564 -0.389", "H 0.709 -2.339 -1.740", "H -1.192 2.301 -0.743", "H 1.507 1.734 2.322", "H -0.328 -1.228 1.655", "H 0.599 -0.028 1.289", "H 2.777 1.482 0.405", "H 0.389 1.009 -1.316"], "intermediate 1": ["O 0.696 -0.678 0.580", "Si 0.784 1.053 1.264", "F 2.289 0.659 1.741", "F 0.941 2.603 1.907", "O -0.516 0.662 2.181", "Si -1.524 1.416 3.251", "O 0.599 1.631 -0.294", "O 0.779 0.348 -2.526", "O 2.399 -1.398 -1.386", "O -1.459 -0.791 -2.765", "O -1.689 -1.566 -0.134", "H -2.395 -1.110 0.355", "H -2.572 0.436 3.617", "H -0.781 1.826 4.466", "H -2.151 2.605 2.626", "H 0.622 2.597 -0.381", "H -1.448 -1.560 -3.357", "H 1.448 -0.354 -2.269", "H -0.135 -0.139 -2.671", "H 0.677 0.907 -1.681", "H 1.362 -0.978 -0.095", "H 2.398 -2.334 -1.646", "H -1.818 -2.511 0.054", "H -1.633 -1.148 -1.861", "H 3.334 -1.150 -1.291", "H -0.208 -1.025 0.315"], "saddle 2": ["O 0.753 -1.997 -0.665", "Si 1.274 -0.420 -0.923", "F 2.893 -0.889 -0.916", "F -0.346 0.082 -0.743", "O 1.385 0.209 -2.439", "Si 0.366 0.967 -3.494", "O -1.144 -1.002 2.795", "O -1.299 -2.454 0.770", "O -1.722 2.304 0.232", "O -0.019 1.442 1.997", "O 1.623 0.587 0.442", "H 1.449 -2.671 -0.622", "H 1.141 1.229 -4.729", "H -0.113 2.253 -2.932", "H -0.797 0.105 -3.817", "H -0.588 -1.396 3.486", "H -1.211 -1.849 1.640", "H -0.734 -0.131 2.587", "H -0.467 -2.310 0.176", "H -1.318 -3.389 1.044", "H -1.462 1.570 -0.358", "H -2.662 2.158 0.425", "H -0.732 1.892 1.436", "H 0.337 2.097 2.620", "H 2.531 0.586 0.789", "H 0.862 1.023 1.194"], "intermediate 2": ["O -1.316 -0.440 -1.606", "Si -1.280 -1.126 -0.058", "F 0.346 -0.573 0.089", "F -2.914 -1.564 -0.210", "O -0.814 -2.702 0.116", "Si 0.608 -3.503 0.344", "O 0.230 1.115 -2.799", "O 0.694 3.182 1.131", "O -0.257 1.428 2.636", "O -1.638 -0.199 1.306", "O 1.737 1.527 -0.790", "H -2.165 -0.528 -2.066", "H 1.541 -3.270 -0.785", "H 1.259 -3.088 1.611", "H 0.285 -4.948 0.416", "H 0.679 0.654 -3.531", "H 0.937 1.357 -2.090", "H -0.421 0.433 -2.322", "H -0.005 3.736 0.747", "H 0.140 2.174 1.995", "H 0.488 0.959 3.053", "H -0.802 0.737 2.076", "H 1.109 2.703 0.372", "H -2.565 -0.217 1.589", "H 2.701 1.449 -0.873", "H 1.423 0.703 -0.352"], "saddle 3": ["O 1.009 0.756 -2.708", "Si 1.595 -0.382 -1.654", "F 3.132 -0.270 -1.104", "F 2.102 -1.410 -2.907", "O 1.063 0.686 -0.305", "Si 0.249 2.145 -0.383", "O -1.398 -1.478 0.528", "O 1.675 -0.138 1.883", "O 0.664 -1.605 -0.971", "O -3.205 -0.050 -0.590", "O -0.737 -0.491 2.891", "H 1.096 0.544 -3.649", "H 0.024 2.524 1.032", "H 1.065 3.183 -1.048", "H -1.055 1.994 -1.063", "H -1.178 -1.088 1.428", "H -2.106 -0.891 0.070", "H 1.399 0.281 0.835", "H 2.218 0.510 2.366", "H 0.817 -0.254 2.390", "H 0.700 -2.457 -1.433", "H -0.551 -1.497 -0.053", "H -3.685 -0.550 -1.271", "H -2.829 0.715 -1.057", "H -0.869 -1.105 3.634", "H -1.194 0.330 3.141"], "intermediate 3": ["O 0.153 0.705 -2.378", "Si 1.334 -0.236 -1.685", "F 2.859 0.320 -1.587", "F 1.673 -1.083 -3.090", "O 0.960 0.723 -0.125", "Si 0.469 2.346 -0.009", "O -1.407 -1.607 0.363", "O 1.519 -0.271 2.094", "O 0.946 -1.601 -0.807", "O -2.406 0.049 -1.291", "O -1.111 -0.704 2.791", "H 0.063 0.627 -3.341", "H -0.980 2.453 -0.259", "H 0.786 2.729 1.383", "H 1.249 3.143 -0.975", "H -1.343 -1.238 1.305", "H -1.890 -0.917 -0.245", "H 1.233 0.265 0.792", "H 0.636 -0.493 2.474", "H 1.992 -1.115 2.014", "H 1.086 -2.441 -1.273", "H -0.469 -1.668 -0.006", "H -2.807 0.835 -0.886", "H -1.596 0.376 -1.741", "H -1.380 -1.326 3.488", "H -1.565 0.130 2.997"], "saddle 4": ["O -0.035 -0.467 -1.753", "Si 1.496 -0.404 -1.160", "F 2.389 -1.735 -1.290", "F 2.143 0.422 -2.403", "O 0.646 -1.591 0.506", "Si 1.100 -3.133 1.001", "O -2.786 1.454 0.421", "O 1.894 0.670 0.007", "O 0.659 3.168 -0.547", "O -1.235 -0.329 1.869", "O -1.330 1.935 -1.575", "H -0.924 1.056 -1.803", "H 0.884 -4.079 -0.115", "H 0.242 -3.482 2.155", "H 2.524 -3.118 1.397", "H -0.658 -1.058 -1.300", "H -2.288 0.791 0.958", "H -3.628 1.029 0.192", "H 1.718 0.430 0.930", "H 1.234 2.415 -0.291", "H 1.182 3.695 -1.171", "H -1.808 -0.971 2.323", "H -0.818 0.178 2.586", "H -0.074 -1.127 1.034", "H -0.551 2.505 -1.202", "H -1.973 1.745 -0.768"], "the products' complex": ["O -0.128 1.804 -0.829", "Si -1.133 2.592 0.158", "F -2.171 3.471 -0.684", "F -0.258 3.694 0.919", "O -0.514 -0.872 -1.107", "Si -1.173 -1.600 -2.466", "O 1.926 -0.992 -0.074", "O -1.955 1.691 1.192", "O -1.390 -0.892 1.383", "O 2.590 1.433 -0.336", "O 1.143 -1.320 2.397", "H -0.278 0.839 -1.016", "H -2.539 -1.077 -2.699", "H -0.273 -1.242 -3.582", "H -1.221 -3.069 -2.277", "H 1.706 1.782 -0.588", "H 1.699 -1.133 0.904", "H 1.046 -1.020 -0.561", "H -1.754 0.719 1.325", "H -0.961 -0.994 -0.217", "H -2.078 -1.481 1.730", "H -0.561 -1.096 1.878", "H 3.171 1.611 -1.093", "H 2.274 -0.015 -0.181", "H 1.360 -2.179 2.797", "H 1.470 -0.653 3.024"]}, "run_times": ["search by a learned potential (OrbMol-v2) plus a model of solvation (26 atoms): 742 s on 32 vCPUs (Intel Xeon).", "convergence of saddles, with the descents to their ends, by B3LYP-D4 in C-PCM water, in PySCF, 4 runs (26 atoms): 375 to 670 s each on 8 vCPUs (AMD EPYC).", "relaxation of the lowest candidates by B3LYP-D4 in C-PCM water, in PySCF, 5 runs (26 atoms): 349 to 423 s each on 8 vCPUs (AMD EPYC, Intel Xeon).", "vibrations by B3LYP-D4 in C-PCM water, in PySCF, 9 runs (26 atoms): 545 to 902 s each on 16 vCPUs (AMD EPYC, Intel Xeon).", "search by a learned potential (OrbMol-v2) plus a model of solvation, 4 runs (3 to 10 atoms): 10 to 237 s each on 4 vCPUs (AMD EPYC, Intel Xeon).", "relaxation of the lowest candidates by B3LYP-D4 in C-PCM water, in PySCF, 5 runs (3 to 16 atoms): 17 to 294 s each on 4 vCPUs (AMD EPYC).", "vibrations by B3LYP-D4 in C-PCM water, in PySCF, 5 runs (3 to 16 atoms): 7 to 362 s each on 4 vCPUs (AMD EPYC, Intel Xeon).", "search by a learned potential (OrbMol-v2) plus a model of solvation (16 atoms): 562 s on 16 vCPUs (AMD EPYC).", "def2-TZVPD single points in PySCF, in four functionals in SMD water, and in ωB97M-V also in C-PCM and a vacuum, 14 runs (3 to 26 atoms): 18 to 1,068 s each on 4 vCPUs (AMD EPYC, Intel Xeon)."]}